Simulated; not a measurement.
{"property": "adsorption energy", "adsorbate": "H2O", "adsorbate_name": "water", "adsorbate_formula": "H2O", "surface": "bare tetragonal W₂N(001), of the β-Mo₂N type", "series": ["Adsorption of the hydrides of C, N, O and F on bare tetragonal W₂N(001), of the β-Mo₂N type, changing the element", "Adsorption of water and the alcohols, ROH, on bare tetragonal W₂N(001), of the β-Mo₂N type, changing the group R", "Adsorption of OHx on bare tetragonal W₂N(001), of the β-Mo₂N type, changing the number of H", "Adsorption of oxidants on bare tetragonal W₂N(001), of the β-Mo₂N type, changing the oxidant", "Adsorption of H2O on the bare (100) faces of cubic nitrides and carbides, changing the compound"], "definition": "The energy of the slab with one adsorbate, less those of the relaxed clean slab and the free adsorbate, so that a negative one means binding. It has no zero-point, thermal or spin–orbit term.", "method": "Plane-wave PAW DFT, with a dipole correction and Gaussian smearing of 0.2 eV, extrapolated to none. r²SCAN+rVV10 relaxed the slabs at a cutoff of 570 eV with a shifted 2×2 mesh, and their energies are single points with a Γ-centred 3×3 mesh. rev-vdW-DF2, vdW-DF2 and RPBE each relaxed the lowest structure and its references again, with no search of its own (so a looser form may be lower in it) and with the slab scaled to its own lattice, at 510 eV (570 for vdW-DF2). The free adsorbate is in a box, at Γ with 0.01 eV of smearing. The DFT code's cutoffs are the middle of a smooth edge, and its single points have its search for lower electronic states. The slab's runs have no spin.", "slab": "The slab was cut from the bulk crystal, with 4 atomic layers. The lowest 2 are held at the bulk's places. The best arrangements from annealing with the learned potential PET-MAD-S were at most 0.01 eV lower in DFT. Its cell has 64 W and 32 N, and one adsorbate on one side, which is 0.68 per nm².", "search": "The learned potential PET-MAD with D3 and another learned potential proposed poses from 208 starts and 24 further moves. DFT took a few steps in 10 trials, and went on to relax 4. The search was for the whole molecule, and didn't look for its reactions, whose products may lie much lower. Starts were put in contact, so a barrier may lie between the gas and a structure here.", "known_errors": "Against 5 measured energies of small molecules on RuO₂, IrO₂ and TiN, r²SCAN+rVV10 failed our check. It missed them by 0.47 eV on average (41% of their mean), mostly binding too strongly. The other methods' errors in the energies were 31% in rev-vdW-DF2, 17% in vdW-DF2 and 36% in RPBE. Against the RPA on its own structures, on Cu, Ru, Mo and TiN, r²SCAN+rVV10 bound molecules more strongly by 0.42 eV on average (44%, in 38 cases), and atoms and radicals by 0.45 eV (12%, in 17). rev-vdW-DF2 did so by 21% and 13%. In 70 random cases, two searches that were at least as thorough as this one differed by over 0.05 eV in five (by up to 1.2 eV, or about 50%), and in a sixth only one of them found a minimum with the molecule whole. So a lower structure is missed in a few per cent or more. In 25 cases, 1.3 to 2 times the area moved the energy by 0.02 eV on average (1%), and 0.19 at most. On ten metallic faces two more held layers moved CO's and O's energies by 0.06 eV on average (2%), and by 0.13 at most.", "notes": ["This ordered crystal is a model of the cubic phase, whose N atoms are disordered.", "The energies here count from a higher, metastable form."], "adsorption_energy_eV": {"r²SCAN+rVV10": -1.05, "rev-vdW-DF2": -0.93, "vdW-DF2": -0.79, "RPBE": -0.5}, "agreement": "The 4 functionals agree on the sign. They span 0.55 eV, or 52% of r²SCAN+rVV10's value.", "log10_of_the_desorption_rate_per_s": {"about": "Only an estimate, which takes the binding energy for the barrier. Its prefactor of 1e15 per second is assumed, and could be off by two or three powers of ten. Each 0.1 eV of error in the energy is about another, and r²SCAN+rVV10 mostly binds too strongly, so the true rate is probably higher, and may lie outside the range. A reaction may come first.", "150 °C": {"r²SCAN+rVV10": 2, "range_over_the_functionals": [2, 9]}, "300 °C": {"r²SCAN+rVV10": 6, "range_over_the_functionals": [6, 11]}}, "in_r²SCAN+rVV10": {"geometry": {"about": "A bond here is a distance within 0.4 Å of the sum of two covalent radii, or 0.3 Å with H.", "binding": "Its O is bonded to 1 W of the surface.", "bonds_to_the_surface": {"adsorbate O (which had bonds to 2 H) to surface W (which had 3 N among its neighbours)": {"ang": [2.24], "bond_index_ICOBI": [0.32]}}, "height_of_its_lowest_O_over_the_outermost_N_and_W_ang": 2.14, "its_most_changed_bonds_free_and_adsorbed_ang": {"O–H": [[0.96, 0.97], [0.96, 0.969]]}, "angles_free_and_adsorbed_deg": {"at its bonded O": [[104.4], [106.4]]}, "largest_move_in_the_slab_but_for_H_ang": {"N": 0.07}, "shortest_distance_to_its_periodic_images_ang": 10.62}, "parts_of_the_energy_eV": {"straining_the_slab": 0.06, "straining_the_adsorbate": 0.01, "joining_the_two_in_those_shapes": -1.12}, "rVV10's_term_within_the_whole_eV": -0.16, "bader_charges_e": {"net_on_the_adsorbate's_atoms": 0.0, "at_its_closest_bonds_before_and_after": {"adsorbate O (which had bonds to 2 H)": [-1.14, -1.21], "surface W (which had 3 N among its neighbours)": [1.0, 1.15]}}, "dipole_of_the_free_adsorbate_debye": 1.84, "work_function_clean_and_covered_eV": [3.88, 3.59], "d_band_centre_of_the_clean_site_from_the_fermi_level_eV": {"W": -0.34}, "vibrations": {"about": "Harmonic and unscaled. The slab is fixed. Modes against the surface are rough, and those under 100 cm⁻¹ aren't listed.", "free_per_cm": [3914, 3808, 1639], "adsorbed_per_cm": [3737, 3635, 1589, 627, 543, 321, 142, 113], "change_of_zero_point_energy_on_adsorption_eV": 0.09}, "structure": {"about": "In Å, from the slab's nearest atom, with z along the outward normal.", "cell_ang": [[12.103, 0.0, 0.0], [0.0, 12.103, 0.0], [0.0, 0.0, 23.0]], "adsorbate": ["O 0.14 -0.06 2.24", "H 0.85 -0.69 2.44", "H 0.43 0.80 2.56"], "nearest_atoms_of_the_slab": ["W 0.00 0.00 0.00", "N 1.53 1.54 0.17", "N -1.52 -1.51 0.21", "W 3.06 0.04 -0.14", "W 0.03 3.06 -0.13", "W 0.01 -3.02 -0.13", "W -3.03 0.01 -0.13", "W 3.02 -2.98 -0.02", "N 0.02 0.03 -2.08", "W 1.51 -1.48 -1.76"]}}, "as_the_other_functionals_relaxed_it": {"rev-vdW-DF2": {"lattice_longer_by_percent": 0.4, "bond_from_its_O_to_W_ang": 2.25}, "vdW-DF2": {"lattice_longer_by_percent": 2.9, "bond_from_its_O_to_W_ang": 2.33, "note": "Relaxed again without the adsorbate, its slab ended 0.08 eV below its first form in this functional, and its energies count from that lower one."}, "RPBE": {"lattice_longer_by_percent": 1.2, "bond_from_its_O_to_W_ang": 2.33}}, "orbital_levels_from_the_vacuum_eV": {"about": "An empty level within 1.2 eV of the vacuum is left out.", "r²SCAN+rVV10": {"free_adsorbate": {"highest_filled": -7.59}}}, "runs_below": "They are those on the slab with its adsorbate, and any that ran out of memory. The references' had like inputs, and are left out with their warnings. The first steps were stopped after six on purpose, which the DFT code can call a failure.", "run_times": ["relaxations with a learned potential, and not DFT (99 atoms): 17 s on one shared H100.", "search for poses with the learned potential PET-MAD-S 1.6.0 and D3 (99 atoms): 469 s on 16 vCPUs (AMD EPYC).", "r²SCAN+rVV10 first steps from several poses in the DFT code, 3 runs (99 atoms): 586 to 1,098 s each on 8 vCPUs (AMD EPYC).", "r²SCAN+rVV10 relaxation, 3 runs (99 atoms): 78 to 334 s each on 8 vCPUs (AMD EPYC).", "r²SCAN+rVV10 forces at displaced structures, for vibrations, in the DFT code (99 atoms): 1,018 s on 8 vCPUs (AMD EPYC).", "r²SCAN+rVV10 single point, 3 runs (99 atoms): 289 to 420 s each on 16 vCPUs (AMD EPYC, Intel Xeon).", "rev-vdW-DF2 relaxation (99 atoms): 255 s on 8 vCPUs (AMD EPYC).", "rev-vdW-DF2 single point (99 atoms): 168 s on 16 vCPUs (Intel Xeon).", "vdW-DF2 relaxation (99 atoms): 828 s on 8 vCPUs (Intel Xeon).", "vdW-DF2 single point (99 atoms): 264 s on 16 vCPUs (Intel Xeon).", "RPBE relaxation (99 atoms): 316 s on 8 vCPUs (AMD EPYC).", "RPBE single point (99 atoms): 89 s on 16 vCPUs (AMD EPYC)."]}